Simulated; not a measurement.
{"formula": "AgAu7Al2", "space_group": "I4/mmm", "property": "electric field gradients and quadrupole couplings", "method": {"name": "r²SCAN", "program": "dft", "known_error": "These runs use's own PAW data, which differ from the ground state's."}, "notes": ["The gradients are for atoms at rest. Vzz is the tensor's principal value of largest size. A coupling is the size of eQVzz/h, for the isotope's tabulated quadrupole moment Q (Stone, IAEA, INDC(NDS)-0833, 2021). A site's number counts its element's sites in the structure's order.", "Spin–orbit coupling is left out, which can move the gradients at and beside Au. In our tests it moved some heavy elements' by next to nothing, and Bi's in Bi₂Se₃ by over half."], "caution": "Some of these results are doubtful; see the notes after them.", "structure": {"cell": {"a": 4.254, "c": 19.924}, "sites": [["Ag", "2a", 0, 0, 0], ["Au", "2b", 0, 0, 0.5], ["Au", "4d", 0, 0.5, 0.25], ["Au", "8g", 0, 0.5, 0.1004], ["Al", "4e", 0, 0, 0.3262]], "relaxed_in": "r²SCAN", "starting_structure": "a calculated one from the Alexandria database"}, "values": {"sites": {"Ag": {"Vzz_1e21_V_per_m2": 0.79, "asymmetry": 0.0}, "Au1": {"Vzz_1e21_V_per_m2": -3.12, "asymmetry": 0.0, "Vzz_axis": "along c", "isotope": "197Au", "quadrupole_coupling_size_MHz": 41.2, "highest_NQR_line_MHz": 20.6}, "Au2": {"Vzz_1e21_V_per_m2": -3.96, "asymmetry": 0.0, "Vzz_axis": "along c", "isotope": "197Au", "quadrupole_coupling_size_MHz": 52.4, "highest_NQR_line_MHz": 26.2}, "Au3": {"Vzz_1e21_V_per_m2": 5.17, "asymmetry": 0.18, "Vzz_axis": "at right angles to c", "isotope": "197Au", "quadrupole_coupling_size_MHz": 68.4, "highest_NQR_line_MHz": 34.4}, "Al": {"Vzz_1e21_V_per_m2": 0.46, "asymmetry": 0.0, "isotope": "27Al", "quadrupole_coupling_size_MHz": 1.65, "highest_NQR_line_MHz": 0.494}}}, "ground_state": {"method": "r²SCAN", "program": "dft", "energy_above_hull_meV_per_atom": 8, "magnetic_order": "none"}, "notes_on_the_results": {"notes": ["At Au1, a coarser mesh of k-points changes the gradient by 9%.", "By Löwdin's projections in the DFT code, Au1's d orbitals hold 9.77 electrons, and dxy + dx²−y² − (dxz + dyz)/2 − dz² is +0.03, with z along the axis of Vzz; Au2's d orbitals hold 9.65 electrons, and dxy + dx²−y² − (dxz + dyz)/2 − dz² is +0.01, with z along the axis of Vzz; Au3's d orbitals hold 9.72 electrons, and dxy + dx²−y² − (dxz + dyz)/2 − dz² is −0.08, with z along the axis of Vzz. These counts move charge from anions to cations, so they compare only between sites with like neighbours, and to about 0.03 electron. A positive imbalance makes Vzz more positive, but uneven p orbitals, which aren't counted, often outweigh it.", "The gradient at Au1, Au2 and Au3 is less sure than the known error says. Those of linear gold(I) were 11 to 38% too small, and those of square-planar gold(III) up to 1.9 mm/s off, most of all where the measured one is near zero.", "At Ag and Al, a coarser mesh of k-points may change the gradient by up to a quarter, or by 0.04 × 10²¹ V/m² where it is small."]}, "run_times": {"this_property": ["r²SCAN single point with electric field gradients (10 atoms, 2,352 k-points): 98 s on 4 vCPUs (Intel Xeon).", "r²SCAN single point with electric field gradients on a coarser k-mesh as a check (10 atoms, 1,125 k-points): 81 s on 4 vCPUs (Intel Xeon).", "r²SCAN single point (10 atoms, 512 k-points): 13 s on 4 vCPUs (AMD EPYC).", "Together these used 13 vCPU-minutes."]}}